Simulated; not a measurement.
{"formula": "Ca6MnN5", "space_group": "P6_3/mcm", "property": "lattice thermal conductivity", "of": {"temperature_K": 300}, "method": {"name": "the phonons' Boltzmann equation with three-phonon, four-phonon and isotope scattering but none by spins, and wave-like tunnelling between branches, on forces from r²SCAN", "program": "The DFT code, phono3py 4.13 and FourPhonon 1.3, with our own scripts for the force constants", "known_error": "In our test of r²SCAN near 300 K on 44 crystals that are bonded in three dimensions, it lay typically 13% above single crystals' measured values and 50% above polycrystals', and one in ten was off by a factor of 2. None of those was a metal or a magnet, or held hydrogen."}, "notes": ["The crystal is taken as perfectly ordered, and any mixing of its elements on one kind of site, as in a solid solution, would usually lower the conductivity, and greatly if their masses differ widely.", "The conductivity is a mean over directions, for the perfect lattice as it is at 0 K, whether or not that survives to this temperature.", "The force constants were fitted to the forces in 24 randomly displaced supercells, with Born charges found by perturbation theory with PBEsol+U, on the crystal as relaxed in that, with a U of 3.9 eV on Mn.", "The strongest bonds set the cubic forces' share, which says little of a loosely held atom.", "The carriers' medians are weighted by the heat that each mode carries, and that of the free path needn't be the product of the other two. These medians follow whichever modes still carry the heat, so more scattering can raise them.", "Branches are counted from the lowest at each wavevector.", "The phonons' mesh has 405 wavevectors, and a listed mode's share of the heat is that of all its equivalent wavevectors together. The modes nearest Γ also stand for the longer waves that the mesh misses, so their shares, and those of the lowest frequencies, depend on the mesh.", "Tunnelling between branches is in the conductivity, and is left out of the shares of the heat and of the medians.", "The grains' walls are taken to scatter every phonon. The values by axis within one grain have the bulk crystal's tunnelling.", "The heat capacity and the diffusivity too are the vibrations' alone.", "Wavevectors q are in the reciprocal axes of the conventional cell.", "The remaining notes are on the crystal's structure and ground state.", "r²SCAN can choose the wrong magnetic order, or give one to a crystal that really has none."], "caution": "The crystal's structure or ground state is in some doubt; see the notes after the results.", "values": {"conductivity_W_per_m_K": 5.1, "conductivity_by_axis_W_per_m_K": {"a": 4.8, "b": 4.8, "c": 5.8}, "isotopically_pure_conductivity_W_per_m_K": 5.2, "conductivity_in_100_nm_grains_W_per_m_K": 3.6, "conductivity_by_axis_within_one_100_nm_grain_W_per_m_K": {"a": 3.5, "b": 3.5, "c": 3.8}, "frequency_below_which_heat_is_carried_in_100_nm_grains_cm-1": {"50%": 102, "90%": 242}, "percent_of_heat_by_the_lowest_three_branches_in_100_nm_grains": 43, "lattice_thermal_diffusivity_mm2_per_s": 2.5, "isochoric_heat_capacity_MJ_per_m3_K": 2.03, "heat_carriers": {"median_free_path_nm": 25, "median_speed_km_per_s": 3.7, "median_lifetime_ps": 5.7, "percent_of_heat_capacity_that_carries_half_the_heat": 0.8}, "frequency_below_which_heat_is_carried_cm-1": {"50%": 71, "90%": 199}, "percent_of_heat_by_frequency_cm-1": {"0 to 50": 36, "50 to 100": 28, "100 to 150": 16, "150 to 200": 11, "200 to 250": 4, "250 to 300": 2, "over 300": 4}, "percent_of_heat_by_branch": {"1": 14, "2": 24, "3": 19, "4": 7, "5": 5, "6": 1, "7 to 72": 30}, "modes_that_carry_the_most_heat": [{"branch": 2, "at": "q = (1/9, 0, 1/5)", "equivalent_wavevectors": 12, "frequency_cm-1": 38, "speed_km_per_s": 4.4, "lifetime_ps": 48, "percent_of_heat": 9.6}, {"branch": 3, "at": "q = (1/9, 0, 0)", "equivalent_wavevectors": 6, "frequency_cm-1": 49, "speed_km_per_s": 7.0, "lifetime_ps": 20, "percent_of_heat": 6.0}, {"branch": 2, "at": "q = (1/9, 0, 0)", "equivalent_wavevectors": 6, "frequency_cm-1": 27, "speed_km_per_s": 3.9, "lifetime_ps": 45, "percent_of_heat": 4.2}, {"branch": 3, "at": "q = (0, 0, 1/5)", "equivalent_wavevectors": 2, "frequency_cm-1": 40, "speed_km_per_s": 7.4, "lifetime_ps": 46, "percent_of_heat": 4.2}, {"branch": 3, "at": "q = (1/9, 0, 1/5)", "equivalent_wavevectors": 12, "frequency_cm-1": 57, "speed_km_per_s": 6.1, "lifetime_ps": 10, "percent_of_heat": 3.7}, {"branch": 1, "at": "q = (1/9, 0, 1/5)", "equivalent_wavevectors": 12, "frequency_cm-1": 32, "speed_km_per_s": 3.6, "lifetime_ps": 23, "percent_of_heat": 3.1}, {"branch": 2, "at": "q = (1/9, 0, 2/5)", "equivalent_wavevectors": 12, "frequency_cm-1": 53, "speed_km_per_s": 4.4, "lifetime_ps": 14, "percent_of_heat": 2.2}, {"branch": 1, "at": "q = (1/9, 1/9, 1/5)", "equivalent_wavevectors": 12, "frequency_cm-1": 49, "speed_km_per_s": 4.4, "lifetime_ps": 10, "percent_of_heat": 1.6}], "heat_capacity_weighted_anharmonic_linewidth_percent_of_frequency": 2.1, "cubic_forces_at_classical_thermal_displacements_percent_of_harmonic": 16, "four_phonon_percent_of_heat_carrying_phonons_scattering": 9, "tunnelling_percent_of_conductivity": 9}, "structure": {"cell": {"a": 6.193, "c": 12.26}, "sites": [["Ca", "12k", 0.396, 0, 0.1189], ["Mn", "2a", 0, 0, 0.25], ["N", "4d", "1/3", "2/3", 0], ["N", "6g", 0.7142, 0, 0.25]], "relaxed_in": "r²SCAN", "starting_structure": "a calculated one from the Materials Project"}, "ground_state": {"method": "r²SCAN", "program": "dft", "energy_above_hull_meV_per_atom": 0, "magnetic_order": "antiferromagnetic"}, "notes_on_the_results": {"notes": ["The forces are those of the antiferromagnetic state that was calculated, at 0 K. Its spins then have less symmetry than the crystal, so the fit averages the force constants over their domains, and misses the harmonic forces by 0.3%. Heat that the spins carry is left out, and so is their scattering of phonons. That scattering would lower the lattice's part, above all where the spins are disordered. In our test at 300 K, MnF₂, MnO and MnTe, and NiO and Fe₂O₃ with a U, came out at 0.7 to 1.4 times their measured conductivities, but Cr₂O₃ at 3.4 times.", "The conductivity would be 11% higher without four-phonon scattering, and unchanged in the relaxation-time approximation.", "Our own correction for the longest sound waves, which phono3py's mesh samples poorly, gives 12% of the conductivity.", "Tunnelling isn't calculated again for the mean values without four-phonon scattering, with one isotope of each element and in grains, but is held at 0.45 W/(m K).", "By the fitted force constants, the lowest optical mode at Γ is 72 cm⁻¹, moving the atoms mostly perpendicular to c, with 89% of its kinetic energy on Ca and 11% on N; and the lowest mode of the waves that double the cell, at A, is 43 cm⁻¹, moving the atoms mostly perpendicular to c, with 70% of its kinetic energy on Ca, 17% on N and 12% on Mn.", "A separate calculation of its harmonic spectrum, by frozen waves, found no imaginary mode at its own wavevectors.", "The remaining notes are on the crystal's structure and ground state.", "Without a U, the gap in r²SCAN of a compound with moments on an open d shell can be several times too narrow."]}, "run_times": {"this_property": ["Drawing of randomly displaced supercells: 3 s on 4 vCPUs (AMD EPYC).", "r²SCAN single point, 27 runs (spin-polarised): from 60 s (240 atoms, 1 k-point) to 5.6 min (240 atoms, 2×2×2 k-mesh) on 16 vCPUs (AMD EPYC), summing to 61 min.", "r²SCAN single point (240 atoms, 2×2×2 k-mesh, spin-polarised): 4.3 min on 32 vCPUs (AMD EPYC).", "PBEsol+U single point (48 atoms, 12 k-points, spin-polarised): 37 s on 4 vCPUs (AMD EPYC).", "PBEsol+U single point (48 atoms, 54 k-points, spin-polarised): 30 s on 16 vCPUs (AMD EPYC).", "PBEsol+U relaxation (48 atoms, 12 k-points, spin-polarised, 5 steps): 37 s on 16 vCPUs (Intel Xeon).", "PBEsol+U single point with band energies, 2 runs (48 atoms, 54 k-points, spin-polarised): 30 s (bands at 4 k-points) and 89 s (bands at 48 k-points) on 16 vCPUs (AMD EPYC).", "PBEsol+U DFPT permittivity and Born charges with their ground state (48 atoms, 45 k-points, 96-point k-mesh for the field's response in a reduced basis, spin-polarised): 29 min on 32 vCPUs (Intel Xeon).", "phono3py and FourPhonon, phonon Boltzmann transport with three-phonon scattering and randomly sampled four-phonon processes, after a fit of force constants to given forces (24 atoms, 405 three-phonon q-points): 8.0 min on 16 vCPUs (AMD EPYC).", "Together these used 37 vCPU-hours."]}}